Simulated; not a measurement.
{"material": "amorphous Zn₃₈Sn₃₇In₂₅ oxide", "family": "amorphous oxide semiconductors", "design": {"base": "Sn", "second": "In", "second_percent": 25, "third": "Zn", "third_percent": 38, "fourth": null, "fourth_percent": 0}, "nominal_atomic_percent": {"In": 10.02, "O": 59.92, "Sn": 14.83, "Zn": 15.23}, "method": "One cell of this glass, which learned potentials quenched from the melt and DFT then relaxed. One cell's values scatter about the glass's. Springs kept the hot anions from pairing. So fast a quench leaves more disorder than a real glass has, and the composition may really crystallise or unmix. VASP then calculated the cells in r²SCAN+rVV10 at one k-point, without spin. A cell counts as relaxed if no force is over 0.15 eV/Å. A learned potential proposes how the ions follow a strain or a field, and directions in which it slides are pinned. That can leave one cell's modulus a fifth too high. The moduli are Voigt's averages, an upper bound. Neighbours are counted within 1.32 times the cation's usual distance to its three nearest anions, and their means are over the cations. The mean bond length averages each kind of bond's median. The formation energy is from the elements' crystals and molecules, whose runs had their own cutoff and k-meshes, with no correction. The electrons' responses are plain r²SCAN's. ε∞ is from our DFT code, by perturbation theory on a 3×3×3 mesh, with the cells as VASP had relaxed them. The ions' part of κ is VASP's, with Born charges from a finite field at one k-point. The spectrum is VASP's, of independent electrons on a 3×3×3 mesh, with the empty bands raised by HSE06's shift. Tauc's line is fitted where α is 30,000 to 200,000 per cm, and no gap is given where it ends well below the cells' lowest transitions. The index is at 633 nm, from our DFT code's ε∞, with that spectrum's dispersion.", "check_against_measurements": {"summary": "Against measurements on dense films and bulk glasses of oxides and oxynitrides, this method's mean error, and its root-mean-square error in a change, were: density 1% low and 5% (45 cases); Young's modulus 18% low and 21% (29 cases); index 1% high and 3% (34 cases); dielectric constant κ 3% low and 37% (76 cases); Tauc gap 13% low and 23% (31 cases, and 1 with no value). Over amorphous materials of all sorts, they were 1% high and 2% for 50 bond lengths, and 1% high and 13% for 53 coordination numbers. No formation energy or thermal conductivity was compared. Those cases had ε∞ from VASP's finite field at one k-point, so the index and κ with our DFT code's ε∞ haven't been compared with measurements.", "properties": {"density": {"bar": "met", "least_change_taken_as_resolved": "12%"}, "Young's modulus": {"bar": "missed, with an error in a change of 21% (23% among films), against a bar of 11% and 64% for predicting no change", "least_change_taken_as_resolved": "26%"}, "refractive index": {"bar": "missed, with an error in a change of 4.1% among films, against a bar of 3.5% and 19% for predicting no change", "least_change_taken_as_resolved": "7%"}, "dielectric constant κ": {"bar": "missed, with an error in a change of 37% (45% among films), against a bar of 15% and 90% for predicting no change", "least_change_taken_as_resolved": "57%"}, "mean bond length": {"bar": "missed, with an error in a change of 2.7% among films, against a bar of 2% and 22% for predicting no change", "least_change_taken_as_resolved": "4%"}, "mean coordination number": {"bar": "missed, with an error in a change of 13% (15% among films), against a bar of 10% and 69% for predicting no change", "least_change_taken_as_resolved": "17%"}}}, "atoms_in_the_cell": {"In": 10, "O": 60, "Sn": 15, "Zn": 15}, "density_g_per_cm3": 6.351, "youngs_modulus_gpa": 98.815, "mean_coordination": 5.225, "mean_bond_length_angstrom": 2.065, "formation_energy_ev_per_atom": -1.706, "static_dielectric_constant": 14.629, "refractive_index": 2.14, "bulk_modulus_gpa": 108.863, "shear_modulus_gpa": 36.633, "electronic_dielectric_constant": 4.317, "hse06_gap_between_levels_at_gamma_ev": 2.31, "failures": [], "structure_from_the_learned_potential": {"cubic_cell_side_angstrom": 10.855, "positions_angstrom": {"In": [[1.58, 10.851, 2.191], [9.996, 7.287, 9.562], [1.891, 9.291, 9.994], [0.292, 5.114, 6.11], [6.43, 6.661, 8.274], [0.275, 1.893, 10.623], [7.153, 8.603, 3.025], [7.337, 4.089, 6.151], [8.637, 2.023, 2.184], [10.099, 10.415, 8.16]], "O": [[1.94, 3.757, 5.497], [6.674, 1.511, 2.163], [7.895, 5.991, 6.973], [10.493, 0.897, 6.533], [5.732, 7.982, 10.063], [10.51, 3.949, 10.426], [6.855, 4.663, 4.161], [10.835, 9.503, 2.813], [3.586, 8.811, 6.341], [8.923, 9.651, 5.363], [8.242, 8.694, 1.276], [5.584, 9.472, 1.826], [8.193, 6.235, 9.824], [1.728, 0.33, 0.2], [1.039, 1.15, 3.762], [8.06, 3.285, 8.087], [1.964, 2.572, 9.503], [9.636, 1.28, 9.231], [2.787, 7.48, 9.195], [0.431, 6.33, 0.056], [2.769, 5.06, 10.749], [9.24, 4.037, 2.175], [4.239, 1.83, 4.017], [9.531, 8.452, 7.817], [2.141, 7.368, 2.809], [3.724, 10.465, 9.243], [3.357, 10.157, 3.107], [5.359, 5.417, 9.507], [7.249, 6.174, 2.052], [0.971, 9.279, 5.242], [7.785, 2.727, 10.827], [9.36, 4.44, 5.182], [2.045, 6.437, 5.89], [10.438, 6.249, 2.922], [5.379, 2.31, 9.463], [1.358, 3.492, 1.848], [0.259, 3.765, 7.742], [10.099, 0.881, 1.277], [8.06, 7.273, 4.32], [3.411, 8.763, 0.528], [6.719, 8.404, 6.95], [5.073, 3.755, 6.578], [0.432, 6.352, 8.155], [10.604, 9.229, 10.197], [2.897, 4.595, 7.943], [10.424, 7.098, 5.535], [4.497, 0.821, 0.821], [6.723, 10.618, 9.755], [5.184, 0.236, 6.858], [3.856, 5.014, 3.847], [6.902, 2.171, 5.46], [5.302, 7.589, 3.791], [4.967, 3.966, 1.559], [9.035, 1.008, 4.016], [2.739, 1.366, 6.471], [4.583, 6.658, 1.513], [1.383, 9.743, 7.955], [7.934, 0.385, 7.474], [4.814, 6.411, 6.704], [6.368, 10.262, 4.213]], "Sn": [[3.852, 8.281, 2.519], [7.379, 1.63, 9.148], [8.62, 5.446, 3.55], [3.273, 10.501, 7.219], [1.318, 4.868, 9.316], [5.107, 9.89, 10.736], [0.081, 4.919, 1.421], [5.521, 5.409, 2.864], [10.622, 10.822, 4.736], [4.045, 6.61, 10.467], [0.587, 7.812, 3.866], [3.566, 4.978, 5.813], [7.663, 0.409, 5.398], [8.564, 7.765, 6.178], [5.111, 0.478, 2.865]], "Zn": [[6.406, 10.036, 7.895], [3.115, 4.053, 1.675], [5.217, 8.077, 5.639], [9.78, 2.425, 7.503], [5.869, 2.573, 0.654], [3.42, 1.464, 10.135], [4.981, 1.92, 5.856], [1.944, 2.769, 7.442], [2.418, 2.154, 4.552], [8.535, 4.298, 9.897], [0.812, 8.07, 6.881], [9.733, 9.814, 1.057], [7.299, 7.226, 0.407], [4.655, 3.868, 8.556], [3.142, 7.225, 7.38]]}}, "structure_relaxed_by_dft": {"cubic_cell_side_angstrom": 10.838, "positions_angstrom": {"In": [[1.57, 10.831, 2.187], [9.966, 7.29, 9.567], [1.884, 9.277, 9.978], [0.292, 5.096, 6.081], [6.414, 6.642, 8.255], [0.281, 1.909, 10.621], [7.151, 8.588, 3.015], [7.317, 4.076, 6.136], [8.624, 2.027, 2.189], [10.083, 10.411, 8.162]], "O": [[1.934, 3.751, 5.473], [6.668, 1.494, 2.156], [7.882, 5.972, 6.955], [10.502, 0.902, 6.535], [5.715, 7.973, 10.025], [10.502, 3.97, 10.404], [6.844, 4.647, 4.147], [10.825, 9.471, 2.819], [3.577, 8.799, 6.296], [8.901, 9.632, 5.363], [8.24, 8.676, 1.266], [5.581, 9.451, 1.815], [8.162, 6.236, 9.787], [1.726, 0.336, 0.196], [1.037, 1.139, 3.766], [8.032, 3.287, 8.077], [1.96, 2.572, 9.477], [9.625, 1.296, 9.229], [2.782, 7.47, 9.17], [0.407, 6.378, 0.098], [2.732, 5.066, 10.752], [9.235, 4.039, 2.163], [4.23, 1.836, 3.994], [9.517, 8.445, 7.809], [2.157, 7.338, 2.837], [3.725, 10.445, 9.223], [3.352, 10.138, 3.109], [5.345, 5.393, 9.487], [7.248, 6.163, 2.04], [0.962, 9.267, 5.264], [7.782, 2.733, 10.817], [9.347, 4.412, 5.168], [2.04, 6.426, 5.863], [10.445, 6.23, 2.949], [5.375, 2.287, 9.439], [1.347, 3.471, 1.838], [0.257, 3.764, 7.719], [10.095, 0.886, 1.291], [8.059, 7.263, 4.307], [3.391, 8.753, 0.532], [6.713, 8.383, 6.942], [5.062, 3.75, 6.561], [0.423, 6.352, 8.159], [10.583, 9.241, 10.169], [2.894, 4.586, 7.927], [10.401, 7.076, 5.541], [4.484, 0.819, 0.82], [6.729, 10.6, 9.761], [5.2, 0.206, 6.837], [3.85, 4.98, 3.826], [6.876, 2.165, 5.459], [5.304, 7.556, 3.777], [4.965, 3.964, 1.543], [9.007, 1.002, 4.018], [2.791, 1.38, 6.461], [4.582, 6.648, 1.499], [1.39, 9.75, 7.946], [7.935, 0.383, 7.475], [4.808, 6.404, 6.687], [6.346, 10.232, 4.207]], "Sn": [[3.851, 8.267, 2.512], [7.382, 1.628, 9.144], [8.611, 5.434, 3.542], [3.279, 10.477, 7.201], [1.32, 4.859, 9.285], [5.095, 9.875, 10.715], [0.094, 4.931, 1.421], [5.519, 5.402, 2.851], [10.595, 10.803, 4.738], [4.033, 6.587, 10.441], [0.604, 7.794, 3.888], [3.558, 4.972, 5.798], [7.629, 0.4, 5.402], [8.552, 7.745, 6.172], [5.101, 0.474, 2.854]], "Zn": [[6.412, 10.0, 7.909], [3.111, 4.05, 1.715], [5.225, 8.079, 5.619], [9.752, 2.435, 7.478], [5.861, 2.57, 0.644], [3.408, 1.471, 10.123], [4.946, 1.908, 5.855], [1.923, 2.745, 7.416], [2.413, 2.165, 4.522], [8.525, 4.305, 9.868], [0.77, 8.062, 6.915], [9.718, 9.811, 1.049], [7.273, 7.218, 0.396], [4.647, 3.84, 8.536], [3.135, 7.228, 7.35]]}}, "run_times": ["r²SCAN response to a field in our DFT code, 4 runs (100 to 102 atoms): 28 to 34 s each on one H100."]}